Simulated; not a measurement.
{"formula": "YScPd4Sn2", "space_group": "R-3m", "property": "relaxed structure and formation energy", "method": {"name": "r²SCAN", "program": "dft", "known_error": "On alloys and other crystals with few anions or none in our tests, it missed measured formation enthalpies by 0.05 eV per atom and volumes by 1.5% on average. Its competing phases and elements may have used any of our builds. Put on one zero, their energies agreed within 0.13 meV per atom in nine of ten, but about one magnetic run in fifty ended in another state."}, "notes": ["A learned potential took the relaxation's first steps, and DFT finished it. No distortion of lower symmetry was looked for, except any that an order of spins or orbitals brings, so the crystal may be unstable against one.", "The values with spin–orbit coupling rest on a further run, with no atom moved. All the others leave it out.", "The hull is built from a list of measured and predicted phases of these elements, in the same method. Most of those were relaxed by a learned potential and then loosely by DFT, which in a few left the potential's cell as it was.", "In our tests the cohesive energies of 22 transition metals missed by 0.4 eV per atom on average, and a compound carries its elements' errors in proportion.", "The states at the Fermi level are averaged over about 0.1 eV.", "A label such as Pd1 counts that element's sites, in the structure's order.", "Our list of phases has no other structure of this formula, so none was compared.", "r²SCAN puts grey tin, the reference for Sn, about 0.1 eV per atom too far below white tin, the metal (against the real difference in Mehl et al., arXiv:2010.07168). So a metal's formation energy can be about 0.1 eV too high for each Sn atom, as our fit to measured intermetallics also finds, with a wide scatter. That changes its energy above the hull only where elemental Sn is a competing phase."], "structure": {"cell": {"a": 4.655, "c": 23.646}, "sites": [["Y", "3a", 0, 0, 0], ["Sc", "3b", 0, 0, 0.5], ["Pd", "6c", 0, 0, 0.1271], ["Pd", "6c", 0, 0, 0.3863], ["Sn", "6c", 0, 0, 0.2481]], "relaxed_in": "r²SCAN", "before_relaxation": {"source": "a calculated one from the Alexandria database", "space_group": "R-3m", "cell": {"a": 4.7, "c": 23.627}, "sites": [["Y", "3a", 0, 0, 0], ["Sc", "3b", 0, 0, 0.5], ["Pd", "6c", 0, 0, 0.1275], ["Pd", "6c", 0, 0, 0.3842], ["Sn", "6c", 0, 0, 0.2485]]}}, "values": {"formation_energy_eV_per_atom": -0.886, "energy_above_hull_meV_per_atom": 14, "cohesive_energy_eV_per_atom": 4.77, "band_gap_eV": 0.0, "states_at_fermi_level_per_eV_per_atom": 0.46, "unenhanced_sommerfeld_coefficient_mJ_per_K2_per_mol_of_atoms": 1.1, "density_g_per_cm3": 8.95, "volume_Å3_per_atom": 18.49, "magnetic_order": "none", "formation_energy_with_spin_orbit_eV_per_atom": -0.881, "band_gap_with_spin_orbit_eV": 0.0, "states_at_fermi_level_with_spin_orbit_per_eV_per_atom": 0.46, "dimensions_of_bonding": 3, "is_polar": false, "nearest_neighbours_Å": {"Sc–Pd": 2.69, "Pd–Sn": 2.79, "Y–Pd": 2.96}, "neighbours": {"Y": "8 Pd (6 at 2.96 and 2 at 3.01 Å) and 6 Sn at 3.36 Å", "Sc": "8 Pd (2 at 2.69 and 6 at 2.85 Å) and 6 Sn at 3.31 Å", "Pd1": "3 Sc at 2.85 Å, 4 Sn at 2.86 Å, 1 Y at 3.01 Å and 6 Pd (3 at 3.21 and 3 at 3.27 Å)", "Pd2": "1 Sc at 2.69 Å, 4 Sn (3 at 2.79 and 1 at 3.27 Å), 3 Y at 2.96 Å and 3 Pd at 3.21 Å", "Sn": "8 Pd (3 at 2.79, 4 at 2.86 and 1 at 3.27 Å), 3 Sc at 3.31 Å and 3 Y at 3.36 Å"}, "lowest_mixture_of_other_formulas": [{"formula": "YPd2Sn", "space_group": "P6_3/mmc", "share_of_atoms": 0.5, "formation_energy_eV_per_atom": -0.913, "structure_is_by_analogy": true}, {"formula": "ScPd2Sn", "space_group": "Fm-3m", "share_of_atoms": 0.5, "formation_energy_eV_per_atom": -0.888, "structure_is_from": "the Materials Project"}], "energy_above_that_mixture_meV_per_atom": 14}, "notes_on_the_results": {"notes": ["The formation energy is relative to hcp Y (ferromagnetic in r²SCAN, unlike the real metal; the moments lower that metal by about 40 meV per Y atom), hcp Sc (ferromagnetic in r²SCAN, unlike the real metal; the moments lower that metal by about 40 meV per Sc atom), fcc Pd (ferromagnetic in r²SCAN, unlike the real metal; the moments lower that metal by about 10 meV per Pd atom) and grey Sn.", "The YPd₂Sn in the mixture lies 28 meV per atom below a measured form, which is in space group Fm-3m (COD 1523938).", "No lower state came from starting with parallel spins."]}, "run_times": {"relaxation_and_ground_state": ["The learned potential PET-MAD, first guess at the structure, which DFT may not use (8 atoms): 13 s on 4 vCPUs (AMD EPYC).", "r²SCAN single point, 5 runs (8 atoms): from 8 s (256 k-points, light settings) to 17 s (784 k-points) on 4 vCPUs (AMD EPYC), summing to 60 s.", "r²SCAN relaxation (8 atoms, 256 k-points, 6 steps): 22 s on 4 vCPUs (AMD EPYC).", "r²SCAN single point with band energies (8 atoms, 338 k-points, bands at 154 k-points): 8 s on 16 vCPUs (AMD EPYC).", "r²SCAN single point with density of states (8 atoms, 196 k-points, 1,568-point k-mesh for the density of states): 15 s on 4 vCPUs (AMD EPYC).", "r²SCAN+SOC single point with density of states (8 atoms, 196 k-points, 1,568-point k-mesh for the density of states): 30 s on 16 vCPUs (AMD EPYC).", "Together these used 17 vCPU-minutes."]}}